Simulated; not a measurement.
{"formula": "CaRuRhGe2", "space_group": "I-4m2", "property": "Mössbauer parameters", "of": {"nucleus": "99Ru"}, "method": {"name": "r²SCAN", "program": "dft", "known_error": "In our tests its isomer shifts missed 11 measured ones by 0.06 mm/s on average, of a range of 1.9."}, "notes": ["The parameters are for atoms at rest. Velocities are for the γ ray of 89.4 keV. The coupling is eQVzz, for the excited level's tabulated quadrupole moment Q of +231 mb (Stone, IAEA, INDC(NDS)-0833, 2021).", "The isomer shift is against Ru metal, from the density at the nucleus by a straight line that is fitted to the measured shifts of 11 sites. Four of those are complex ions, which we calculated in salts of our own choice. We haven't compared this nucleus's calculated couplings with measured ones."], "values": {"sites": {"Ru": {"isomer_shift_mm_per_s": -0.49, "quadrupole_coupling_mm_per_s": 0.16, "Vzz_1e21_V_per_m2": 2.12, "asymmetry": 0, "Vzz_axis": "along c"}}}, "structure": {"cell": {"a": 4.209, "c": 10.144}, "sites": [["Ca", "2a", 0, 0, 0], ["Ru", "2c", 0, 0.5, 0.25], ["Rh", "2d", 0, 0.5, 0.75], ["Ge", "4e", 0, 0, 0.3691]], "relaxed_in": "r²SCAN", "starting_structure": "a calculated one from the Open Quantum Materials Database"}, "ground_state": {"method": "r²SCAN", "program": "dft", "energy_above_hull_meV_per_atom": 0, "magnetic_order": "none"}, "notes_on_the_results": {"notes": ["By Löwdin's projections, Ru's d orbitals hold 7.54 electrons, and dxy + dx²−y² − (dxz + dyz)/2 − dz² is −0.21, with z along the axis of Vzz. These counts move charge from anions to cations, so they compare only between sites with like neighbours, and to about 0.03 electron. A positive imbalance makes Vzz more positive, but uneven p orbitals, which aren't counted, often outweigh it."]}, "run_times": {"this_property": ["r²SCAN single point with electric field gradients, 2 runs (5 atoms): 24 s (2,025 k-points) and 42 s (4,608 k-points) on 4 vCPUs (AMD EPYC).", "r²SCAN single point (5 atoms, 972 k-points): 17 s on 4 vCPUs (AMD EPYC).", "Together these used 5.5 vCPU-minutes."]}}